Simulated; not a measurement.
{"formula": "LaCoGe3", "space_group": "Cmmm", "property": "magnetic ground state among collinear orders", "method": {"name": "r²SCAN", "program": "dft", "known_error": "On metals of V to Ni other than oxides and halides in our tests, it told rightly whether a magnet has a net moment or is an antiferromagnet in 82 of 96, made strong magnets' net moments 14% too large on average, and gave moments to 13 of 22 that have no magnetic order. Its competing phases and elements may have used any of our builds. Put on one zero, their energies agreed within 0.13 meV per atom in nine of ten, but about one magnetic run in fifty ended in another state."}, "notes": ["The moments are spins alone, and a site's is that within a sphere whose radius is about 0.4 of its atom's shortest bond.", "Moments that are too large can reverse the polarisation's sign, as they do in iron.", "r²SCAN puts the magnetic metals Cr, Fe and Co too low in energy beside many of their compounds, so one that has been made can seem unstable, most of all where that element is among its competing phases.", "In our tests r²SCAN made most magnetic metals' net moments too large, a few by over half. A weak moment can be several times too large, and even a large one may not be real."], "caution": "Some of these results are doubtful; see the notes after them.", "structure": {"cell": {"a": 4.2, "b": 21.775, "c": 4.249}, "sites": [["La", "4i", 0, 0.168, 0], ["Co", "4j", 0, 0.3942, 0.5], ["Ge", "4i", 0, 0.4432, 0], ["Ge", "4j", 0, 0.057, 0.5], ["Ge", "4j", 0, 0.286, 0.5]], "relaxed_in": "r²SCAN", "starting_structure": "a guess, made by putting other elements into a structure that a learned potential had relaxed, and scaling its cell"}, "values": {"magnetic_order": "ferromagnetic", "kind_of_order_is_decided_in_this_method": false, "net_moment_μB_per_formula_unit": 0.62, "magnetisation_T": 0.074, "site_moments_μB": {"Co": 0.61}, "spin_polarisation_at_fermi_level_percent": -12, "list_of_orders": [{"order": "parallel spins", "energy_meV_per_magnetic_atom": 0}, {"order": "spins opposed in all of the Co–Co pairs at 4.20 Å, none at 4.25 Å and half at 6.62 Å", "energy_meV_per_magnetic_atom": 1.5}, {"order": "spins opposed in none of the Co–Co pairs at 4.20 Å, all at 4.25 Å and none at 6.62 Å", "energy_meV_per_magnetic_atom": 1.7}, {"order": "spins opposed in none of the Co–Co pairs at 4.20 Å, all at 4.25 Å and all at 6.62 Å", "energy_meV_per_magnetic_atom": 3.7}]}, "ground_state": {"method": "r²SCAN", "program": "dft", "energy_above_hull_meV_per_atom": 67}, "notes_on_the_results": {"notes": ["By their coarse meshes of k-points, the list's energies can be several meV off.", "The polarisation is averaged over about 0.1 eV, and is negative since it favours the minority spin.", "The crystal lies 67 meV per atom above another structure of this formula, a measured one (COD 1527923) in space group I4mm.", "The magnetic order is undecided, since the lowest states are too close to rank with confidence. One of them has opposed spins and no net moment, and the values are for another.", "This is the lowest state found from 14 collinear starts. The list's distances and energies, per Co, are from rougher runs with fewer k-points, on the structure relaxed from parallel spins. With the two compared states relaxed and with the full k-points, the best other state lies 3.5 meV per Co higher. The list leaves out further states, from +7.9 up."]}}